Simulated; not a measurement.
{"series": "Monolayers with Se on the site of an anion beside Se on the site of an anion across the layer", "what_changes": "the host", "about": "These values are gathered from the members' own records, and the series may have further members that aren't given here. A pair of members is compared in the methods that have both. The methods disagree on it if two put it in opposite orders, each by more than any stated margin, and it's otherwise too close to tell if one is within that margin. Signs are counted likewise. A percentage is null where the mean size is within the margin. Agreement between methods doesn't show that they're right.", "quantities": [{"quantity": "the neutral defect's formation energy, with every element from its own phase, in eV", "methods_and_checks": ["Plane-wave DFT, of single defects or pairs in free-standing monolayers, in cells of 72 to 252 sites at Γ, with no spin–orbit coupling. Each charge's lowest shape and spin was searched for, and charged cells are corrected to a lone defect. HSE06, r²SCAN+rVV10 and rev-vdW-DF2 are relaxed on their own lattices. The screened hybrid, whose exact exchange follows the sheet's screening, is a single point on HSE06's structure. X_Y is X on a site of Y, v a vacancy, ad an adatom and i an interstitial. The levels missed their lab check, by about 15% of the gap against 12 that were measured on substrates, and ordered those no better than chance. HSE06's type of doping was right in 24 of 26 cases. No formation energy was checked against a measurement."], "members": [{"member": "Se_S–Se_S(across) in MoS₂", "HSE06": 0.62, "r²SCAN+rVV10": 0.74, "rev-vdW-DF2": 0.83}, {"member": "Se_S–Se_S(across) in WS₂", "HSE06": 0.81, "r²SCAN+rVV10": 0.94, "rev-vdW-DF2": 1.02}, {"member": "Se_Te–Se_Te(across) in MoTe₂", "HSE06": -1.2, "r²SCAN+rVV10": -1.27, "rev-vdW-DF2": -1.22}], "agreement": {"margin": 0.1, "all methods": {"on_each_member's_sign": {"agree": 3, "disagree": 0}, "on_each_pair's_order": {"agree": 3, "disagree": 0}}, "r²SCAN+rVV10 against HSE06": {"on_each_member's_sign": {"agree": 3, "disagree": 0}, "on_each_pair's_order": {"agree": 3, "disagree": 0}, "mean_difference": 0.06, "mean_absolute_difference_as_percent_of_the_mean_size": 12.2, "mean_absolute_difference_in_changes_between_members_as_percent_of_their_mean_size": 10.0}, "rev-vdW-DF2 against HSE06": {"on_each_member's_sign": {"agree": 3, "disagree": 0}, "on_each_pair's_order": {"agree": 3, "disagree": 0}, "mean_difference": 0.133, "mean_absolute_difference_as_percent_of_the_mean_size": 16.7, "mean_absolute_difference_in_changes_between_members_as_percent_of_their_mean_size": 11.4}}}]}